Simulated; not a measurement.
{"formula": "ZrBeGe", "space_group": "P6_3/mmc", "property": "orbital make-up of the electronic states", "method": {"name": "r²SCAN, with Löwdin's projections of the states", "program": "our DFT code", "known_error": "In our tests on 61 crystals, our DFT code and VASP agreed within 0.05 eV on a centre and 1 point on a share nine times in ten, but another choice of orbitals often changes a share by 10 to 60% of itself, and typically moves a centre by 0.1 eV, or by 0.3 for an early metal's d and 0.7 for a metal's p."}, "notes": ["Our DFT code projects the states on free atoms' orbitals, made orthogonal by Löwdin's method, and our own script averages over energy, so counts and shares are approximate.", "A shell's centre is the mean energy of the middle 80% of its filled states, over all its element's atoms, and its marks are the means around their 10% and 90% points. Its count includes its share of the bonds, so a formally empty shell has one too.", "Energies are from the Fermi level, and states are counted down to −17 eV. A shell may have gaps between its marks, so its centre is a mean and needn't be a level. Weight in a distant band can pull a mark far out, and the centre too.", "Densities of states are of both spins, and are converged to about 5%, except beside narrow peaks and in dips. Those at the Fermi level are averaged over about 0.1 eV, so beside a steep edge they take in its tail.", "The rest of the states lies in shells that aren't named, such as most elements' outer s, or in no orbital, as between the atoms. Most metals' empty p shells aren't projected on, so their neighbours' counts and shares take in part of that weight."], "values": {"filled_shells": {"Zr 4d": {"electrons_per_atom": 3.1, "centre_eV": -2.58, "lower_mark_eV": -6.7, "upper_mark_eV": -0.7}, "Ge 4s": {"electrons_per_atom": 1.0, "centre_eV": -10.2, "lower_mark_eV": -11.2, "upper_mark_eV": -7.6}, "Ge 4p": {"electrons_per_atom": 2.8, "centre_eV": -3.91, "lower_mark_eV": -6.1, "upper_mark_eV": -2.2}}, "states_at_the_fermi_level_per_eV_per_atom": 0.11, "mean_states_per_eV_per_atom_in_ranges_from_the_fermi_level": {"−1.5 to 0 eV": 0.29, "−0.3 to 0 eV": 0.14, "0 to 0.3 eV": 0.12, "0 to 1.5 eV": 0.28}, "shares_at_the_fermi_level_percent": {"Zr 4d": 76, "Ge 4p": 8, "the rest": 15}, "states_at_the_fermi_level_per_eV_per_atom_of_its_element": {"Zr 4d": 0.26, "Ge 4s": 0.001, "Ge 4p": 0.029}}, "structure": {"cell": {"a": 3.774, "c": 7.35}, "sites": [["Zr", "2a", 0, 0, 0], ["Be", "2c", "1/3", "2/3", 0.25], ["Ge", "2d", "1/3", "2/3", 0.75]], "relaxed_in": "r²SCAN", "starting_structure": "a calculated one, made by putting other elements into a structure from the Materials Project or the Crystallography Open Database and relaxing it with the learned potential PET-OMat"}, "ground_state": {"method": "r²SCAN", "program": "our DFT code", "energy_above_hull_meV_per_atom": 0, "magnetic_order": "none"}, "notes_on_the_results": {"notes": ["Within 1.5 eV of the Fermi level the density of states, per eV and atom and averaged over about 0.1 eV, is highest (0.65) at the lower end of that range. Within 1.5 eV of the Fermi level it is lowest (0.093) at +0.05 eV."]}, "run_times": {"this_property": ["Our DFT code, r²SCAN single point with density of states (6 atoms, 605 k-points, 3,600-point k-mesh for the density of states): 8 s on 4 vCPUs (AMD EPYC)."]}}